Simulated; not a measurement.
{"series": "on bare Co(0001): SiH₂Cl₂ loses one Cl after another, the first as it arrives from the gas", "what_changes": "the number of ligands already lost", "about": "These values are gathered from the members' own records, and the series may have further members that aren't given here. A pair of members is compared in the methods that have both. The methods disagree on it if two put it in opposite orders, each by more than any stated margin, and it's otherwise too close to tell if one is within that margin. Signs are counted likewise. A percentage is null where the mean size is within the margin. Agreement between methods doesn't show that they're right.", "quantities": [{"quantity": "the reaction energy, in eV", "methods_and_checks": [{"for": ["0"], "about": "Plane-wave PAW DFT on slabs in the DFT code, with no zero-point terms. A learned potential proposed the structures, r²SCAN+rVV10 converged them, and any other method is a single point on those. This sort of step missed our check against measurements. Against 10 barriers from the gas to the dissociation of H₂, CH₄ and NH₃ on elemental metals, derived from experiments, r²SCAN+rVV10 was off by 0.34 eV on average (55% of their mean size), and too low in 9. Of 24 differences over 0.3 eV between those cases, r²SCAN+rVV10 had the right sign in 24, and was off by 0.26 eV (35%) on average. Most of the references are for a rigid face, where ours relaxes. That of H₂ on Ru is on the way in from the gas, where ours is a later saddle. No precursor was checked. The methods' agreement is therefore also counted without them."}, {"for": ["1"], "about": "Plane-wave PAW DFT on slabs in the DFT code, with no zero-point terms. A learned potential proposed the structures, r²SCAN+rVV10 converged them, and any other method is a single point on those. This sort of step hasn't been checked against measurements. Where 17 of our saddles' energies from the gas were set against experiments, mostly for small molecules on silicon and metals, r²SCAN+rVV10 was off by 0.38 eV on average (70% of their mean size), and too low in 16. On the same structures the error was 0.30 eV (55%) in rev-vdW-DF2, 0.28 eV (51%) in RPBE. The methods' agreement is therefore also counted without them."}], "members": [{"member": "0", "note": "Its own record lists a doubt.", "r²SCAN+rVV10": -2.58, "rev-vdW-DF2": -2.35, "RPBE": -1.14}, {"member": "1", "r²SCAN+rVV10": -0.31, "rev-vdW-DF2": -0.16, "RPBE": 0.09}], "agreement": {"margin": 0.03, "rev-vdW-DF2 against r²SCAN+rVV10": {"on_each_member's_sign": {"agree": 2, "disagree": 0}, "on_each_pair's_order": {"agree": 1, "disagree": 0}, "mean_difference": 0.19, "mean_absolute_difference_as_percent_of_the_mean_size": 13.1, "mean_absolute_difference_in_changes_between_members_as_percent_of_their_mean_size": 3.5}, "RPBE against r²SCAN+rVV10": {"on_each_member's_sign": {"agree": 1, "disagree": 1}, "on_each_pair's_order": {"agree": 1, "disagree": 0}, "mean_difference": 0.92, "mean_absolute_difference_as_percent_of_the_mean_size": 63.7, "mean_absolute_difference_in_changes_between_members_as_percent_of_their_mean_size": 45.8}}}]}